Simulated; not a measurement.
{"step": "CHCCHCHCHC* → CCHCHCHCC* + H*", "face": "RuAl(110)", "about": "Part of a network of reactions for the thermal atomic layer deposition of RuAl on itself. The slab was cut from the crystal at rev-vdW-DF2's lattice (a = 2.993 Å), and is 6.3 Å thick, with its lowest 50% of atoms held and Al and Ru outermost. In rev-vdW-DF2 its surface energy is 42% above that of the lowest face that was tried, (100), at chemical potentials midway between those of the film's equilibria with its two neighbouring solids. In rev-vdW-DF2's tests of this slab with Cl, CO and an adatom, a finer k-mesh than the energies' moved an energy of adsorption by up to 0.007 eV (0.4%), a wider cell (where the site was the same) by 0.01 eV (0.6%), and more held layers by 0.05 eV (2.7%), where the percentages are of those energies' mean size. The clean slab has no moment in rev-vdW-DF2, but r²SCAN+rVV10 has a magnetic state that is 1 meV an atom lower, which isn't used.", "method": "Plane-wave PAW DFT in our DFT code. rev-vdW-DF2 made the structures and vibrations, from starts that learned potentials proposed, and r²SCAN+rVV10, optB88-vdW and RPBE are single points on those structures. optB88-vdW is close kin to rev-vdW-DF2, so their agreement shows little, and RPBE has no dispersion, so it binds large fragments too weakly. A star marks what is adsorbed. Each fragment is alone in its cell on a clean face, where a film that grows is crowded and rough. Energies are electronic, with no zero-point energy unless they say so. The slab is Al32Ru32, with its lowest 32 atoms held, in a cell of 1.01 nm² by 25 Å, with a dipole correction. Its k-mesh is 2×2 shifted for structures and 3×3 for energies, which are extrapolated from a Gaussian smearing of 0.2 eV. Each energy had a search for lower electronic states. rev-vdW-DF2's also tested for a magnet, and the other methods have spin only where it found one. Wavenumbers are with the slab held still, so by the reduced mass the stretch of a bond to one of its atoms is too low, by up to about half where that atom is much the lighter. Reactants and products are each at their lowest found, and apart, from runs that aren't among those timed here. Atoms count as bonded within 1.22 times the sum of their covalent radii plus 0.1 Å, and hollows of different stacking aren't told apart.", "search": "The learned potential PET-MAD began 18 scans and 40 guesses with the bonds half made, and refined the lowest, which it also tried at 24 other places. Another learned potential climbed from 32 copies of the lowest tops. DFT tried 3 of the lowest paths, and a lower one may exist. Moves between sites and conformers are taken to be faster than the step. One calculator jumped between all these structures, which is the likely cause of any warning on its trajectory's energy.", "known_errors": ["Against 15 barriers of small molecules on Ru, Rh, Ir and NiAl, derived from measurements (three are those of functionals that match molecular beams, one of them RPBE), the mean absolute error was 0.41 eV (46% of the mean size) in rev-vdW-DF2, 0.50 (55%) in r²SCAN+rVV10, 0.35 (39%) in optB88-vdW and 0.16 (18%) in RPBE. On average rev-vdW-DF2 put the 7 from the gas 0.56 eV (77%) too low, the 5 splittings on the surface 0.29 eV (31%) too low and the 3 recombinations 0.28 eV (22%) too high. In rev-vdW-DF2, 29 differences between them of over 0.2 eV (0.87 on average) were 58% off, and 86% had the right sign. So rev-vdW-DF2 missed our pass mark (0.2 eV and 25%, with differences under 50% off and 85% right in sign). RPBE met it. Trends between faces are barely tested. No measured case had a halogen, a precursor or a large ligand, or was on Mo or a silicide.", "A random 162 steps were searched again on PET-MAD alone, about three times as hard and from another seed. In rev-vdW-DF2 its top was over 0.1 eV lower (about 14% of a typical barrier) in 24, and that much higher in 11. Only 10 of the lower ones were converged saddles that lead to the products, and those were at most 0.5 eV lower.", "As a test of the program alone, VASP made r²SCAN+rVV10 single points on the same structures for 1099 steps of smaller fragments without spin. Its barriers differed from our DFT code's by a mean 0.004 eV (0.6% of their mean size), and by at most 0.03."], "outcome": "The top is a saddle that was converged on DFT's forces, with a negative curvature along its mode. DFT relaxations from its two sides gave the structures before and after it. Those could stop at 0.05 eV/Å, so either may be a shelf and no true minimum.", "top_above_the_reactants_eV": {"rev-vdW-DF2": 0.91, "r²SCAN+rVV10": 1.0, "optB88-vdW": 0.93, "RPBE": 0.76, "range": "0.24 eV, 27% of their mean size (0.09 eV without RPBE)"}, "reaction_energy_eV": {"rev-vdW-DF2": 0.22, "r²SCAN+rVV10": 0.22, "optB88-vdW": 0.23, "RPBE": 0.08, "range": "0.15 eV, 80% of their mean size (0.01 eV without RPBE)", "signs": "agree"}, "rates": {"about": "By transition-state theory, at kT/h over the highest in free energy of the top and the two sides, with no tunnelling, diffusion or count of equivalent paths. Where two fragments meet, a constant is per site, and is to be multiplied by both coverages. The adsorbate's atoms vibrate harmonically on a rigid slab, with imaginary modes and those under 50 cm⁻¹ raised to that, which understates the entropy of what is loosely bound.", "°C": [200, 300, 400], "forward": {"rev-vdW-DF2_zero_point_change_to_the_top_eV": -0.13, "rev-vdW-DF2_prefactor_over_the_top_at_300_°C_per_s": "2.2e+13", "log10_rate_constant_per_s": {"rev-vdW-DF2": [4.9, 6.5, 7.6], "r²SCAN+rVV10": [4.0, 5.7, 6.9], "optB88-vdW": [4.7, 6.3, 7.4], "RPBE": [6.5, 7.8, 8.7], "range": [2.5, 2.1, 1.8], "range_without_RPBE": [0.9, 0.8, 0.7]}}, "backward": {"rev-vdW-DF2_zero_point_change_to_the_top_eV": -0.03, "rev-vdW-DF2_prefactor_over_the_top_at_300_°C_per_s": "8.9e+12", "log10_rate_constant_per_s": {"rev-vdW-DF2": [5.8, 7.1, 8.0], "r²SCAN+rVV10": [4.9, 6.3, 7.4], "optB88-vdW": [5.7, 7.0, 8.0], "RPBE": [5.9, 7.1, 8.1], "range": [1.0, 0.8, 0.7], "range_without_RPBE": [0.9, 0.8, 0.6]}}}, "in_rev-vdW-DF2": {"apart": {"CHCCHCHCHC*": "C to 1 Al and 2 Ru (×3)", "CCHCHCHCC*": "C to 1 Al and 2 Ru (×2); C to 1 Ru", "H*": "H to 2 Ru"}, "along_the_path": {"before": {"eV_against_the_top_on_the_structures_mesh": -0.05, "parting_C9–H10_Å": 1.18, "bonded": "C to 1 Al and 2 Ru (×2); C to 1 Ru; H to 1 Ru"}, "top": {"eV_against_the_top_on_the_structures_mesh": 0.0, "parting_C9–H10_Å": 1.44, "bonded": "C to 1 Al and 2 Ru (×2); C to 1 Ru; H to 1 Ru"}, "after": {"eV_against_the_top_on_the_structures_mesh": -0.67, "parting_C9–H10_Å": 2.85, "bonded": "C to 1 Al and 2 Ru (×2); C to 1 Ru; H to 2 Ru"}}, "at_the_top": {"bonds_to_the_slab_Å": {"C1–Ru(s)": [1.95, 2.01], "C1–Al(s)": [2.28], "C8–Ru(s)": [2.09], "C9–Ru(s)": [1.89, 2.19], "C9–Al(s)": [2.42], "H10–Ru(s)": [1.7]}, "own_bonds_Å": {"C1–C2": 1.4, "C2–C4": 1.4, "C4–C6": 1.4, "C6–C8": 1.38, "C8–C9": 1.33}, "bader_charge_e": -1.27, "bader_charges_e": {"C1": -0.65, "C2": -0.01, "C4": 0.0, "C6": 0.04, "C8": -0.2, "C9": -0.56}, "work_function_eV": {"clean": 4.91, "with_it": 4.31}, "d_band_centre_of_the_bonded_atoms_when_clean_eV": -0.83, "largest_move_of_a_slab_atom_Å": 0.39, "wavenumbers_cm-1": "685i 51 98 176 235 301 336 338 360 395 432 546 557 668 716 822 858 937 993 1082 1163 1197 1337 1413 1472 1668 1767 3045 3056 3087", "structure_Å": "C1 0.00 0.00 1.41; C2 -0.05 -0.33 2.77; H3 -0.40 -1.33 3.04; C4 0.27 0.55 3.80; H5 0.17 0.21 4.83; C6 0.73 1.85 3.57; H7 0.99 2.50 4.42; C8 0.91 2.32 2.29; C9 1.43 3.27 1.51; H10 2.53 4.15 1.80; Al(s) 1.60 -0.84 0.02; Ru(s) 0.64 1.58 0.35; Ru(s) -1.05 -0.84 0.00; Al(s) -0.26 4.13 -0.01; Ru(s) 2.40 4.08 0.10"}}, "run_times": ["a search for a fragment's poses with the learned potential PET-MAD (74 atoms): 592 s on 16 vCPUs (Intel Xeon).", "a search for a step's saddles with the learned potential PET-MAD (74 atoms): 1,334 s on 16 vCPUs (Intel Xeon).", "rev-vdW-DF2 search for a saddle and its ends in our DFT code, with the learned potential PET-MAD choosing the steps, 2 runs (74 atoms): 695 to 827 s each on 16 vCPUs (AMD EPYC, Intel Xeon).", "rev-vdW-DF2 relaxation of a slab in our DFT code (64 atoms): 22 s on 16 vCPUs (AMD EPYC).", "rev-vdW-DF2 single point on a slab in our DFT code, with a search for lower electronic states, 3 runs (64 to 74 atoms): 15 to 615 s each on 16 vCPUs (AMD EPYC, Intel Xeon).", "r²SCAN+rVV10 single point on a slab in our DFT code, with a search for lower electronic states, 2 runs (64 to 74 atoms): 98 to 202 s each on 16 vCPUs (AMD EPYC, Intel Xeon).", "optB88-vdW single point on a slab in our DFT code, with a search for lower electronic states, 2 runs (64 to 74 atoms): 29 to 32 s each on 16 vCPUs (AMD EPYC).", "RPBE single point on a slab in our DFT code, with a search for lower electronic states, 2 runs (64 to 74 atoms): 21 to 24 s each on 16 vCPUs (AMD EPYC).", "searches for saddles and their ends with a learned potential, and not DFT (74 atoms): 21 s on one shared H100.", "rev-vdW-DF2 force constants of an adsorbate by finite differences in our DFT code, 2 runs (74 atoms): 486 to 1,041 s each on 16 vCPUs (Intel Xeon)."]}